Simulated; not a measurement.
{"formula": "Mg3PtN", "space_group": "Pm-3m", "property": "electric field gradients and quadrupole couplings", "method": {"name": "r²SCAN", "program": "dft", "known_error": "In our tests on 74 crystals, 83 quadrupole couplings of various elements lay typically 10% from the measured ones, and within 25% four times in five, though small ones can be far off."}, "notes": ["The gradients are for atoms at rest. Vzz is the tensor's principal value of largest size. A coupling is the size of eQVzz/h, for the isotope's tabulated quadrupole moment Q (Stone, IAEA, INDC(NDS)-0833, 2021).", "Spin–orbit coupling is left out, which can move the gradients at and beside Pt. In our tests it moved some heavy elements' by next to nothing, and Bi's in Bi₂Se₃ by over half."], "structure": {"cell": {"a": 4.166}, "sites": [["Mg", "3c", 0, 0.5, 0.5], ["Pt", "1a", 0, 0, 0], ["N", "1b", 0.5, 0.5, 0.5]], "relaxed_in": "r²SCAN", "starting_structure": "a calculated one from the Open Quantum Materials Database"}, "values": {"sites": {"Mg": {"Vzz_1e21_V_per_m2": -4.02, "asymmetry": 0.0, "Vzz_axis": "along ⟨100⟩ (towards a neighbouring N)", "isotope": "25Mg", "quadrupole_coupling_size_MHz": 19.4, "highest_NQR_line_MHz": 5.81}, "Pt": {"Vzz_1e21_V_per_m2": 0.0}, "N": {"Vzz_1e21_V_per_m2": 0.0}}}, "ground_state": {"method": "r²SCAN", "program": "dft", "energy_above_hull_meV_per_atom": 142, "magnetic_order": "none"}, "notes_on_the_results": {"notes": ["Among the atoms of Mg, Vzz lies along 3 different directions."]}, "run_times": {"this_property": ["r²SCAN single point with electric field gradients, 2 runs (5 atoms): 7 s (2,916 k-points) and 10 s (5,488 k-points) on 4 vCPUs (AMD EPYC)."]}}